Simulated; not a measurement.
{"formula": "Ag2Cd3(P2O7)2", "space_group": "P-1", "property": "spin–orbit splittings at the band edges", "method": {"name": "r²SCAN with spin–orbit coupling", "program": "dft", "known_error": "In our tests on 11 semiconductors with no atom heavier than tellurium, r²SCAN's split-off energies were typically 5% under the measured ones (in Carrier and Wei, arXiv:cond-mat/0403409), while its gaps are usually too narrow, and its spin splittings have had only one test against measurement (Sakano et al., arXiv:1205.3005)."}, "notes": ["The bands, and so the gap, were made self-consistent with spin–orbit coupling, with no atom moved.", "The crystal has an inversion, which with time reversal keeps every level twofold, so no band's spins are split.", "Coordinates of k are in the reciprocal axes of the conventional cell.", "The remaining notes are on the crystal's structure and ground state.", "r²SCAN puts Cu's and Ag's filled d levels too high, so such a compound's gap is typically 0.8 to 1.5 eV too narrow, and can close."], "values": {"r²SCAN_gap_without_the_coupling_eV": 2.4, "r²SCAN_gap_with_the_coupling_eV": 2.36, "valence_top_at": "zone-boundary point k = (0, 0, 0.5)", "conduction_bottom_at": "Γ", "valence_spin_splitting_meV": 0, "valence_spin_splitting_coefficient_α_eV_Å": 0, "conduction_spin_splitting_meV": 0, "conduction_spin_splitting_coefficient_α_eV_Å": 0}, "structure": {"cell": {"a": 5.698, "b": 7.245, "c": 7.72, "alpha": 76.38, "beta": 82.68, "gamma": 67.44}, "sites": [["Ag", "2i", 0.4201, 0.9913, 0.3405], ["Cd", "1a", 0, 0, 0], ["Cd", "2i", 0.1875, 0.5404, 0.3066], ["P", "2i", 0.1953, 0.7244, 0.6664], ["P", "2i", 0.3495, 0.322, 0.9282], ["O", "2i", 0.0384, 0.6603, 0.5619], ["O", "2i", 0.0559, 0.9259, 0.7231], ["O", "2i", 0.1831, 0.2395, 0.8511], ["O", "2i", 0.2524, 0.5631, 0.8552], ["O", "2i", 0.321, 0.2972, 0.1281], ["O", "2i", 0.3713, 0.7624, 0.1397], ["O", "2i", 0.4508, 0.7056, 0.5671]], "relaxed_in": "r²SCAN", "starting_structure": "a guess, made by putting other elements into another crystal's structure, and relaxing or resizing it with learned potentials"}, "ground_state": {"method": "r²SCAN", "program": "dft", "energy_above_hull_meV_per_atom": 0, "magnetic_order": "none"}, "notes_on_the_results": {"notes": ["Without the coupling, neither edge is a threefold level that lies clear of the other bands, so no split-off energy is given."]}, "run_times": {"this_property": ["r²SCAN+SOC single point with band energies (23 atoms, 40 k-points, with a search for the band edges over many further k-points): 69 s on 16 vCPUs (Intel Xeon)."]}}